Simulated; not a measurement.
{"kind": "a ferroelectric domain wall's energy and its barrier to moving", "material": "ZnS", "phase": "wurtzite (P6₃mc), whose non-polar parent has flat hexagonal layers. That phase is assumed, and needn't be the stable one, nor switch in practice", "condition": "on its own relaxed lattice", "wall": "180° wall on (31-40), an IDB* with a kink every 3½ cells, whose step moves those kinks", "method": "Plane-wave PAW DFT at 0 K, with no applied field and no zero-point energy, in our DFT code, whose builds are named with the runs below. The main method is r²SCAN+rVV10, on whose forces the structures were relaxed. The periodic cell has 140 sites and two walls, and is 32 Å long. Its first two vectors are the single domain's, and its third was free. The two domains were joined at a plane and relaxed, from 3 starts. The learned potential PET-MAD then relaxed 15 shaken or shifted copies of one wall, and DFT tried 1 of the other forms that it found. The step is a climbing elastic band of 7 images, on which one wall moves by 0.91 Å to its next like place, everywhere at once. PET-MAD relaxed 4 starting paths, and DFT 2 of them, with steps that the potential proposed. All that was done again in r²SCAN and PBEsol, each from its own relaxed crystal. The values in LDA and HSE06 are single points on the main method's structures, stretched to each one's own lattice, which tend to agree better than separate relaxations would. Our DFT code's energies are on a 3×2×1 k-mesh through Γ, where the relaxations had it shifted, at a cutoff of 360 eV (300 in HSE06). Its search for lower electronic states was on for each of those points, which were closed shells, without spin. A real wall moves far more easily, by small nuclei and with the help of heat.", "numerical_checks": "In a few early wurtzites and PbTiO₃, VASP's wall energies and barriers on the same structures lay within 3% of these. In 19 walls a search three times as wide changed no energy by over 0.1%, and lowered no barrier by over 3.4 mJ/m² (7%). In short cells of 17 wurtzites and PbTiO₃ the RPA's wall energies lay 3 to 14% over r²SCAN's, and its barriers within 9%. In AgI, CuI and CuBr its energies were 25 to 290% higher, and its barriers up to 41%. In nine fluorites its energies lay within 3%, but for the Pbca wall's, which were about 10 mJ/m² (35 to 71%) lower, and its barriers were up to 54% higher. In longer cells GaN's values moved by under 1%, and the energy and barrier of PbTiO₃'s 90° wall by 1.5 and 11%.", "series": ["Domain walls in ZnS, on its own relaxed lattice, changing the wall", "The 180° wall on (31-40), an IDB* with a kink every 3½ cells, whose step moves those kinks, in bulk ZnS that is strained across its polar axis, changing the biaxial strain", "The 180° wall on (31-40), an IDB* with a kink every 3½ cells, whose step moves those kinks, in crystals of the wurtzite family on their own lattices, changing the crystal"], "lab_check": "No measured barrier or binding energy was found, nor any directly measured wall energy, so those are unchecked. The main method met five of six marks on walls' structure and gap, which were set beforehand. At GaN's (10-10) wall one domain's Ga layers lie 7.5 pm along c from the other's N layers, against a measured 8 ± 1 (7% less), and the wall expands by 4.7 pm, against 0 ± 4, which is the miss (1.7% of the planes' spacing; Labat et al., doi:10.1021/acsnano.5b03857). That plane is lower than (11-20), as is seen. The gap there is unchanged within 0.4%, where luminescence suggests a fall of 0.55% (arXiv:1607.04036). That met its mark only barely, so small changes of a gap shouldn't be trusted. In GaN with 31% Sc, the steps between facing columns are 2% larger for the metals, and 15% smaller for N, than those imaged in a film that its authors modelled at that share (arXiv:2312.08645).", "wall_energy_mJ_per_m2": {"r²SCAN+rVV10": 191.1, "r²SCAN": 173.2, "PBEsol": 174.1, "LDA": 199.8, "HSE06": 154.4}, "barrier_to_one_step_mJ_per_m2": {"r²SCAN+rVV10": 64.6, "r²SCAN": 63.5, "PBEsol": 66.7, "LDA": 72.2, "HSE06": 61.5}, "agreement": "The methods agree on the sign of the wall's energy, and span 23% of the largest value. The methods agree on the sign of the barrier, and span 15% of the largest value.", "frame": "The wall lies in the xy plane, with the domain A above it and B below, and a step moves it upwards, so that B grows. From the non-polar parent, A's cations are shifted against its anions towards +x, and B's towards −x, and at a 90° wall both towards +z as well. A row is a line of atoms along x.", "in_r²SCAN+rVV10": {"single_domain": {"lattice_Å": {"a": 3.791, "c": 6.226}, "change_of_polarisation_as_the_wall_passes_by_Berry_phases_µC_per_cm2": 128.5}, "expansion_across_the_wall_pm": 9, "offset_of_A's_cation_lattice_from_B's_along_x_and_y_pm": [108, 0], "rows_across_the_wall": {"columns": "element, height above the wall (Å), shift along x (Å) from the middle of its three anions in the basal plane and the two along c", "rows": ["Zn -7.4 -0.785", "Zn -7.1 -0.784", "Zn -6.5 -0.784", "Zn -6.2 -0.783", "Zn -5.6 -0.788", "Zn -5.3 -0.782", "Zn -4.7 -0.791", "Zn -4.4 -0.786", "Zn -3.8 -0.790", "Zn -3.5 -0.781", "Zn -2.9 -0.785", "Zn -2.6 -0.773", "Zn -2.0 -0.681", "Zn -1.7 -0.776", "Zn -1.1 -0.685", "Zn -0.8 -0.668", "Zn -0.2 -0.675", "Zn 0.2 0.676", "Zn 0.8 0.668", "Zn 1.1 0.685", "Zn 1.7 0.775", "Zn 2.0 0.682", "Zn 2.6 0.773", "Zn 2.9 0.785", "Zn 3.5 0.781", "Zn 3.8 0.790", "Zn 4.4 0.786", "Zn 4.7 0.791", "Zn 5.3 0.782", "Zn 5.6 0.789", "Zn 6.2 0.783", "Zn 6.5 0.785", "Zn 7.1 0.784", "Zn 7.4 0.785", "Zn 8.0 0.785"]}, "bonds_and_charges": {"about": "An ion's neighbours are the counter-ions within 1.27 times the mean of its three shortest bonds.", "in_a_domain": {"Zn": {"ions_by_number_of_neighbours": {"4": 2}, "shortest_mean_longest_bond_Å": [2.325, 2.326, 2.328], "least_and_most_Bader_charge": [0.97, 0.97]}, "S": {"least_and_most_Bader_charge": [-0.97, -0.97]}}, "within_2.9_Å_of_the_wall": {"Zn": {"ions_by_number_of_neighbours": {"4": 14}, "shortest_mean_longest_bond_Å": [2.292, 2.323, 2.356], "least_and_most_Bader_charge": [0.97, 0.98]}, "S": {"least_and_most_Bader_charge": [-0.98, -0.97]}}, "the_same_at_the_top_of_the_step": {"Zn": {"ions_by_number_of_neighbours": {"3": 1, "4": 12}, "shortest_mean_longest_bond_Å": [2.267, 2.32, 2.406], "least_and_most_Bader_charge": [0.97, 0.98]}, "S": {"least_and_most_Bader_charge": [-1.02, -0.96]}}}, "step": {"wall's_area_in_the_cell_Å2": 85.1, "images'_energies_meV": [0, 91, 270, 343, 249, 343, 272, 93, 0], "share_of_the_step's_dipole_by_formal_charges": [0.0, 0.08, 0.2, 0.31, 0.5, 0.69, 0.8, 0.92, 1.0], "furthest_move": "Zn, by 1.06 Å", "order": "The cell's 2 moving rows go one after another.", "field_that_would_tilt_every_image_below_the_start_to_first_order_MV_per_cm": 22.0}}, "in_r²SCAN": {"lattice_Å": {"a": 3.807, "c": 6.247}, "change_of_polarisation_as_the_wall_passes_by_Berry_phases_µC_per_cm2": 127.2}, "in_PBEsol": {"lattice_Å": {"a": 3.782, "c": 6.208}, "change_of_polarisation_as_the_wall_passes_by_Berry_phases_µC_per_cm2": 129.0}, "band_edges": {"about": "On the k-mesh, with the potentials lined up in the middles of the domains.", "r²SCAN+rVV10": {"gap_of_a_single_domain_eV": 2.782, "gap_of_the_cell_with_walls_eV": 2.813, "shifts_of_its_valence_and_conduction_edges_eV": [0.0, 0.03]}, "HSE06": {"gap_of_a_single_domain_eV": 3.351, "gap_of_the_cell_with_walls_eV": 3.386, "shifts_of_its_valence_and_conduction_edges_eV": [0.0, 0.03]}}, "structure_in_r²SCAN+rVV10": {"about": "The atoms within 5.5 Å of the plane where the domains were joined, in Å.", "cell": [[6.226, 0.0, 0.0], [0.0, 13.67, 0.0], [0.0, 7.878, 32.044]], "atoms": ["Zn -0.464 10.406 -5.343", "S 3.432 10.398 -5.356", "Zn 2.642 -1.169 -4.759", "S 0.317 -1.160 -4.733", "Zn -0.466 6.736 -4.442", "S 3.432 6.720 -4.447", "Zn 2.643 8.821 -3.841", "S 0.317 8.833 -3.818", "Zn -0.462 3.057 -3.526", "S 3.440 3.050 -3.552", "Zn 2.648 5.138 -2.928", "S 0.325 5.155 -2.929", "Zn -0.457 -0.627 -2.597", "S 3.444 -0.646 -2.638", "Zn 2.650 1.448 -2.098", "S 0.298 1.475 -2.023", "Zn -0.459 9.367 -1.681", "S 3.444 9.343 -1.718", "Zn 2.649 11.434 -1.171", "S 0.299 11.464 -1.094", "Zn -0.452 5.735 -0.834", "S 3.419 5.670 -0.814", "Zn 2.656 7.754 -0.240", "S 0.305 7.795 -0.174", "Zn 0.602 2.010 0.242", "S 2.953 1.969 0.175", "Zn 3.710 4.029 0.835", "S -0.161 4.093 0.815", "Zn 0.609 12.000 1.174", "S 2.959 11.969 1.096", "Zn 3.717 0.397 1.683", "S -0.186 0.421 1.721", "Zn 0.608 8.316 2.099", "S 2.960 8.290 2.024", "Zn 3.715 10.391 2.601", "S -0.187 10.410 2.641", "Zn 0.610 4.626 2.928", "S 2.933 4.609 2.930", "Zn 3.720 6.707 3.527", "S -0.182 6.714 3.553", "Zn 0.615 0.943 3.844", "S 2.941 0.930 3.821", "Zn 3.724 3.028 4.443", "S -0.174 3.044 4.447", "Zn 0.615 10.933 4.762", "S 2.941 10.924 4.738", "Zn 3.722 13.027 5.346", "S -0.174 13.035 5.360"]}, "run_times": ["r²SCAN+rVV10 relaxation of the unit cell in our DFT code, with starts or steps proposed by the learned potential PET-MAD, and its Berry phases (4 atoms): 22 s on 8 vCPUs (AMD EPYC).", "r²SCAN+rVV10 relaxations and elastic bands of a clean wall in our DFT code, with starts or steps proposed by the learned potential PET-MAD (140 atoms): 1,434 s on 16 vCPUs (AMD EPYC).", "r²SCAN+rVV10 single points in our DFT code, with a search for lower electronic states (140 atoms): 135 s on 16 vCPUs (AMD EPYC).", "LDA relaxation of the unit cell in our DFT code, with starts or steps proposed by the learned potential PET-MAD, and its Berry phases (4 atoms): 22 s on 8 vCPUs (AMD EPYC).", "LDA single points in our DFT code, with a search for lower electronic states (140 atoms): 70 s on 16 vCPUs (AMD EPYC).", "HSE06 relaxation of the unit cell in our DFT code, with starts or steps proposed by the learned potential PET-MAD (4 atoms): 25 s on 8 vCPUs (AMD EPYC).", "HSE06 single points in our DFT code, with a search for lower electronic states (140 atoms): 40 s on one H200.", "r²SCAN relaxation of the unit cell in our DFT code, with starts or steps proposed by the learned potential PET-MAD, and its Berry phases (4 atoms): 24 s on 8 vCPUs (AMD EPYC).", "r²SCAN relaxations and elastic bands of a clean wall in our DFT code, with starts or steps proposed by the learned potential PET-MAD (140 atoms): 1,209 s on 16 vCPUs (AMD EPYC).", "r²SCAN single points in our DFT code, with a search for lower electronic states (140 atoms): 94 s on 16 vCPUs (AMD EPYC).", "PBEsol relaxation of the unit cell in our DFT code, with starts or steps proposed by the learned potential PET-MAD, and its Berry phases (4 atoms): 19 s on 8 vCPUs (AMD EPYC).", "PBEsol relaxations and elastic bands of a clean wall in our DFT code, with starts or steps proposed by the learned potential PET-MAD (140 atoms): 976 s on 16 vCPUs (AMD EPYC).", "PBEsol single points in our DFT code, with a search for lower electronic states (140 atoms): 75 s on 16 vCPUs (AMD EPYC)."]}